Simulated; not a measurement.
{"formula": "Rb3Zn2PdF9", "space_group": "P-3m1", "property": "magnetic ordering temperature, exchange couplings and magnons", "method": {"name": "r²SCAN fit to collinear orders' energies, with a classical Monte Carlo", "program": "The DFT code and UppASD 6.0.2", "known_error": "On insulators in our tests, it came within a quarter of the measured ordering temperature for 8 of 17, and was mostly too high."}, "notes": ["These values belong to the calculated collinear order, which may well not be the real one, and another order would have others.", "The couplings are from the energies of collinear orders, with the relaxed crystal held. 6 runs were made, in cells of up to 30 atoms. The k-meshes have 24 to 36 points.", "They are fitted to E = −Σ J e·e over pairs of unit vectors, so a positive J favours parallel spins. There are 3 couplings, out to 9.3 Å, which take in those of longer bonds. They have as many terms as there are energies, so nothing tests the fit.", "The model leaves out anisotropy, which can hold a collinear order against a small gain.", "The Curie–Weiss temperature is much rougher than an ordering temperature, and can have the wrong sign where couplings compete.", "A coupling's neighbours are the number of such pairs that an atom of its first site has, on average.", "With the same couplings, quantum spins S would have mean-field and Curie–Weiss temperatures (S + 1)/S times as large as these classical ones.", "The remaining notes are on the crystal's structure and ground state.", "r²SCAN can choose the wrong magnetic order, or give one to a crystal that really has none."], "caution": "Some of these results are doubtful; see the notes after them.", "structure": {"cell": {"a": 5.898, "c": 7.242}, "sites": [["Rb", "1a", 0, 0, 0], ["Rb", "2d", "1/3", "2/3", 0.3362], ["Zn", "2d", "1/3", "2/3", 0.8427], ["Pd", "1b", 0, 0, 0.5], ["F", "3e", 0.5, 0, 0], ["F", "6i", 0.1729, 0.8271, 0.6767]], "relaxed_in": "r²SCAN", "starting_structure": "a calculated one from the Alexandria database"}, "values": {"neel_temperature_K": null, "mean_field_temperature_K": null, "curie_weiss_temperature_K": -72, "model_keeps_the_order": false, "magnon_bandwidth_meV": null, "mean_spins_with_what_they_induce_μB": {"Pd": 2.0}, "chief_couplings": [{"pair": "Pd–Pd", "distance_Å": 5.9, "neighbours": 6, "spins": "67% opposed", "J_meV": -3.02}, {"pair": "Pd–Pd", "distance_Å": 7.24, "neighbours": 2, "spins": "parallel", "J_meV": -0.08}, {"pair": "Pd–Pd", "distance_Å": 9.34, "neighbours": 12, "spins": "67% opposed", "J_meV": -0.04}]}, "ground_state": {"method": "r²SCAN", "program": "dft", "energy_above_hull_meV_per_atom": 9, "magnetic_order": "antiferromagnetic"}, "notes_on_the_results": {"notes": ["All of one atom's couplings add up to: Pd +6.04 meV. In such a sum each counts as positive where it favours this order. In the model, parallel spins lie 12 meV per spin above this order, with the structure held.", "Cooled in UppASD, the model ends in a spiral or canted state, 1.5 meV per spin below this order. That gain is 33.9% of the cooled state's energy. In that state the Pd–Pd pairs at 5.90 Å that are parallel in this order have a mean cosine of −0.50, and the Pd–Pd pairs at 5.90 Å that are opposed in this order have a mean cosine of −0.50.", "In a classical Monte Carlo (UppASD) the cooled state orders at 13 K, against 35 K in mean field. Since that state isn't the collinear order that was calculated, neither of its temperatures is given as a value. In one direction its order has next to no stiffness, since its layers or chains are hardly coupled or since couplings cancel, and a lone layer or chain of such spins never quite orders. So the Monte Carlo's figure is only an estimate: the temperature at which the order spreads across the finite sample that was simulated, or across one of its layers. Whether and where the real crystal orders would depend on its anisotropy and on quantum fluctuations, which are left out.", "The remaining notes are on the crystal's structure and ground state.", "A non-collinear magnetic order, of which none was calculated, is likely to be lower.", "Without a U, the gap in r²SCAN of a compound with moments on an open d shell can be several times too narrow."]}, "run_times": {"this_property": ["r²SCAN single point, 4 runs (30 atoms, 24 k-points, spin-polarised): 9 to 14 s each on 16 vCPUs (Intel Xeon), summing to 45 s.", "r²SCAN single point, 2 runs (30 atoms, 36 k-points, spin-polarised): 28 to 46 s each on 4 vCPUs (Intel Xeon).", "UppASD, classical Heisenberg Monte Carlo temperature scan with the model's ground state (2 spins and 20 couplings per cell, supercells of some thousands of spins): 44 s on 16 vCPUs (AMD EPYC).", "Together these used 29 vCPU-minutes."]}}